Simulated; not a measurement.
{"formula": "Cu2MoO4(SeO3)", "space_group": "P2_1/c", "property": "magnetic ground state among collinear orders", "method": {"name": "r²SCAN+rVV10", "program": "dft", "known_error": "On insulators without a U in our tests, it told rightly whether a magnet has a net moment or is an antiferromagnet in 124 of 135, missed measured ordered moments by 0.4 μB on average, and gave an order to 9 of 22 that really have none. Its competing phases and elements may have used one too. Put on one zero, their energies agreed within 0.13 meV per atom in nine of ten, but about one magnetic run in fifty ended in another state."}, "notes": ["The moments are spins alone, and a site's is that within a sphere whose radius is about 0.4 of its atom's shortest bond.", "A label such as Cu1 counts that element's sites, in the structure's order.", "r²SCAN binds monovalent Cu in oxides too weakly against divalent Cu and the metal, by about 0.1 eV for each Cu atom in our test against measurement. So it makes Cu₂O unstable against CuO and Cu, though the real one is stable.", "Without a U, the gap in r²SCAN+rVV10 of a compound with moments on an open d shell can be several times too narrow."], "caution": "Some of these results are doubtful; see the notes after them.", "structure": {"cell": {"a": 8.055, "b": 8.986, "c": 8.349, "beta": 104.83}, "sites": [["Cu", "4e", 0.1858, 0.008, 0.4728], ["Cu", "4e", 0.1882, 0.0073, 0.1192], ["Mo", "4e", 0.3792, 0.7082, 0.343], ["Se", "4e", 0.184, 0.1736, 0.7952], ["O", "4e", 0.0645, 0.1146, 0.6065], ["O", "4e", 0.0646, 0.109, 0.9222], ["O", "4e", 0.1129, 0.1418, 0.2788], ["O", "4e", 0.2832, 0.6053, 0.8206], ["O", "4e", 0.3192, 0.6022, 0.16], ["O", "4e", 0.3275, 0.6075, 0.5047], ["O", "4e", 0.3995, 0.2295, 0.1071]], "relaxed_in": "r²SCAN+rVV10", "starting_structure": "a measured one from the Crystallography Open Database"}, "values": {"magnetic_order": "antiferromagnetic", "kind_of_order_is_decided_in_this_method": true, "net_moment_μB_per_formula_unit": 0.0, "site_moments_μB": {"Cu1": [0.68, -0.68], "Cu2": [0.68, -0.68], "O1": [0.08, -0.08], "O2": [0.08, -0.08], "O3": [0.11, -0.11], "O4": [0.09, -0.09], "O5": [0.04, -0.04], "O6": [0.04, -0.04]}, "list_of_orders": [{"order": "spins opposed in none of the Cu1–Cu2 pairs at 2.96 Å, none of the Cu1–Cu1 pairs at 3.14 Å, all of the Cu1–Cu2 pairs at 4.51 Å and all of the Cu1–Cu1 pairs at 4.96 Å", "energy_meV_per_magnetic_atom": -10.4}, {"order": "the ground state's order (spins opposed in none of the Cu1–Cu2 pairs at 2.96 Å, none of the Cu1–Cu1 pairs at 3.14 Å, all of the Cu1–Cu2 pairs at 4.51 Å and none of the Cu1–Cu1 pairs at 4.96 Å)", "energy_meV_per_magnetic_atom": -10.3}, {"order": "spins opposed in none of the Cu1–Cu2 pairs at 2.96 Å, all of the Cu1–Cu1 pairs at 3.14 Å, all of the Cu1–Cu2 pairs at 4.51 Å and all of the Cu1–Cu1 pairs at 4.96 Å", "energy_meV_per_magnetic_atom": -9.9}, {"order": "spins opposed in all of the Cu1–Cu2 pairs at 2.96 Å, none of the Cu1–Cu1 pairs at 3.14 Å, none of the Cu1–Cu2 pairs at 4.51 Å and all of the Cu1–Cu1 pairs at 4.96 Å", "energy_meV_per_magnetic_atom": -6.0}, {"order": "parallel spins", "energy_meV_per_magnetic_atom": 0}]}, "ground_state": {"method": "r²SCAN+rVV10", "program": "dft", "energy_above_hull_meV_per_atom": 19}, "notes_on_the_results": {"notes": ["By their coarse meshes of k-points, the list's energies can be several meV off.", "Spins are parallel out to 3.17 Å, and opposed in all of the Cu1–Cu2 pairs at 4.52 Å and in all at 4.79 Å. The spins form alternating (010) layers, 4.5 Å apart.", "This is the lowest state found from 54 collinear starts. The list's distances and energies, per Cu, are from rougher runs with fewer k-points, on the structure relaxed from parallel spins. With the two compared states relaxed and with the full k-points, this state lies 10.9 meV per Cu below parallel spins. The order that is lowest in the list has no final run to set against this one, so the pattern of the opposed spins is in doubt. The list leaves out further states, from −9.8 up."]}}